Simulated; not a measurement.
{"formula": "ZnSnO2", "space_group": "C2/m", "property": "lattice thermal conductivity", "of": {"temperature_K": 300}, "method": {"name": "the phonons' Boltzmann equation with three-phonon, four-phonon and isotope scattering, and wave-like tunnelling between branches, on forces from r²SCAN", "program": "The DFT code, phono3py 4.13 and FourPhonon 1.3, with our own scripts for the force constants", "known_error": "In our test of r²SCAN near 300 K on 7 crystals with such strongly damped phonons, it was typically a factor of 1.4 from the measured value, and mostly too low."}, "notes": ["The crystal is taken as perfectly ordered, and any mixing of its elements on one kind of site, as in a solid solution, would usually lower the conductivity, and greatly if their masses differ widely.", "The conductivity is a mean over directions, for the perfect lattice as it is at 0 K, whether or not that survives to this temperature.", "The force constants were fitted to the forces in 86 randomly displaced supercells, with Born charges found by perturbation theory with r²SCAN.", "The strongest bonds set the cubic forces' share, which says little of a loosely held atom.", "The carriers' medians are weighted by the heat that each mode carries, and that of the free path needn't be the product of the other two. These medians follow whichever modes still carry the heat, so more scattering can raise them.", "The carriers' speed along a direction is only its part that way, and the figures that name no direction are of the mean.", "Branches are counted from the lowest at each wavevector.", "The phonons' mesh has 450 wavevectors, and a listed mode's share of the heat is that of all its equivalent wavevectors together. The modes nearest Γ also stand for the longer waves that the mesh misses, so their shares, and those of the lowest frequencies, depend on the mesh. The four-phonon rates are sampled at random, so the lifetime and share of a mode that is scattered mostly that way can be far off.", "Tunnelling between branches is in the conductivity, and is left out of the shares of the heat and of the medians.", "An element's sites are numbered in the order in which the structure lists them.", "Wavevectors q are in the reciprocal axes of the conventional cell.", "The values leave out spin–orbit coupling.", "The remaining notes are on the crystal's structure and ground state.", "The gap of an oxide of Zn, Cd, In or tetravalent Sn in r²SCAN is often half the real one."], "caution": "Some of these results are doubtful; see the notes after them.", "values": {"conductivity_W_per_m_K": 2.0, "conductivity_by_axis_W_per_m_K": {"a": 0.83, "b": 3.4, "c": 1.2}, "principal_conductivities_W_per_m_K": [0.8, 1.9, 3.4], "isotopically_pure_conductivity_W_per_m_K": 2.0, "conductivity_in_100_nm_grains_W_per_m_K": 1.7, "conductivity_by_axis_within_one_100_nm_grain_W_per_m_K": {"a": 0.73, "b": 2.9, "c": 1.1}, "frequency_below_which_heat_is_carried_in_100_nm_grains_cm-1": {"50%": 64, "90%": 163}, "percent_of_heat_by_the_lowest_three_branches_in_100_nm_grains": 43, "lattice_thermal_diffusivity_mm2_per_s": 0.89, "isochoric_heat_capacity_MJ_per_m3_K": 2.28, "heat_carriers": {"median_free_path_nm": 8.3, "median_speed_km_per_s": 1.8, "median_lifetime_ps": 4.4, "percent_of_heat_capacity_that_carries_half_the_heat": 1.9}, "heat_carriers_along_the_best_direction": {"median_speed_km_per_s": 1.7, "median_lifetime_ps": 3.8, "percent_of_heat_capacity_that_carries_half_the_heat": 2.1}, "heat_carriers_along_the_worst_direction": {"median_speed_km_per_s": 0.9, "median_lifetime_ps": 4.1, "percent_of_heat_capacity_that_carries_half_the_heat": 0.87}, "frequency_below_which_heat_is_carried_cm-1": {"50%": 54, "90%": 150}, "percent_of_heat_by_frequency_cm-1": {"0 to 25": 22, "25 to 50": 25, "50 to 75": 19, "75 to 100": 13, "100 to 125": 6, "125 to 150": 4, "150 to 175": 3, "175 to 200": 2, "200 to 225": 0, "225 to 250": 1, "over 250": 4}, "percent_of_heat_by_branch": {"1": 9, "2": 30, "3": 13, "4": 4, "5": 5, "6": 3, "7 to 48": 36}, "modes_that_carry_the_most_heat": [{"branch": 2, "at": "q = (0, 1/15, 0)", "equivalent_wavevectors": 2, "frequency_cm-1": 15, "speed_km_per_s": 2.3, "lifetime_ps": 140, "percent_of_heat": 5.6}, {"branch": 2, "at": "q = (0, 0, 1/5)", "equivalent_wavevectors": 2, "frequency_cm-1": 16, "speed_km_per_s": 2.2, "lifetime_ps": 110, "percent_of_heat": 4.6}, {"branch": 2, "at": "q = (0, 1/15, 1/5)", "equivalent_wavevectors": 4, "frequency_cm-1": 23, "speed_km_per_s": 2.4, "lifetime_ps": 34, "percent_of_heat": 2.8}, {"branch": 3, "at": "q = (0, 0, 1/5)", "equivalent_wavevectors": 2, "frequency_cm-1": 30, "speed_km_per_s": 4.0, "lifetime_ps": 14, "percent_of_heat": 1.9}, {"branch": 2, "at": "q = (1/3, 0, −1/5)", "equivalent_wavevectors": 2, "frequency_cm-1": 13, "speed_km_per_s": 2.5, "lifetime_ps": 31, "percent_of_heat": 1.6}, {"branch": 3, "at": "q = (1/3, 0, 0)", "equivalent_wavevectors": 2, "frequency_cm-1": 37, "speed_km_per_s": 3.6, "lifetime_ps": 14, "percent_of_heat": 1.5}, {"branch": 3, "at": "q = (0, 1/15, 0)", "equivalent_wavevectors": 2, "frequency_cm-1": 31, "speed_km_per_s": 4.5, "lifetime_ps": 8.9, "percent_of_heat": 1.4}, {"branch": 2, "at": "q = (1/3, 1/15, −1/5)", "equivalent_wavevectors": 4, "frequency_cm-1": 19, "speed_km_per_s": 2.2, "lifetime_ps": 20, "percent_of_heat": 1.4}], "heat_capacity_weighted_anharmonic_linewidth_percent_of_frequency": 4.5, "cubic_forces_at_classical_thermal_displacements_percent_of_harmonic": 20, "four_phonon_percent_of_heat_carrying_phonons_scattering": 24, "tunnelling_percent_of_conductivity": 16}, "structure": {"cell": {"a": 16.065, "b": 3.383, "c": 11.895, "beta": 130.9}, "sites": [["Zn", "4i", 0.0848, 0, 0.1935], ["Zn", "4i", 0.1843, 0, 0.5887], ["Sn", "4i", 0.3209, 0, 0.9442], ["Sn", "4i", 0.4839, 0, 0.3318], ["O", "4i", 0.0752, 0, 0.976], ["O", "4i", 0.0879, 0, 0.3661], ["O", "4i", 0.3351, 0, 0.7736], ["O", "4i", 0.392, 0, 0.4347]], "relaxed_in": "r²SCAN", "starting_structure": "a calculated one from the Alexandria database"}, "ground_state": {"method": "r²SCAN", "program": "dft", "energy_above_hull_meV_per_atom": 128, "magnetic_order": "none"}, "notes_on_the_results": {"notes": ["The direction of the lowest principal value lies 10° from a.", "The conductivity would be 35% higher without four-phonon scattering, and 3% lower in the relaxation-time approximation.", "Our own correction for the longest sound waves, which phono3py's mesh samples poorly, gives 10% of the conductivity.", "The grains' walls are taken to scatter every phonon. The conductivity in grains includes 0.33 W/(m K) of tunnelling, which was calculated again with the walls' scattering added to the modes' widths. The values by axis within one grain include tunnelling.", "Tunnelling isn't calculated again for the mean values without four-phonon scattering and with one isotope of each element, but is held at 0.33 W/(m K).", "By the fitted force constants, the lowest optical mode at Γ is 48 cm⁻¹, moving the atoms mostly along b, with 48% of its kinetic energy on Sn (46% on Sn2), 36% on Zn (35% on Zn2) and 17% on O; and the lowest mode of the waves that double the cell, at q = (1, 0, 1/2), is 13 cm⁻¹, moving the atoms mostly along b, with 41% of its kinetic energy on Sn (24% on Sn2 and 17% on Sn1), 40% on Zn (25% on Zn2 and 15% on Zn1) and 19% on O. Under 40 cm⁻¹ the fit can be off by tens of cm⁻¹, and can hide a weak instability. A mode can be low because its atoms are heavy, so these shares needn't show which atom is held most loosely.", "At 300 K its phonons are strongly damped. Heat then also shifts their frequencies, which is left out, and can change the value by a third or more.", "In its harmonic spectrum, by frozen waves, a mode at Γ or on the zone's boundary is too soft, beside the calculation's noise, to be sure of its frequency or that it's real.", "The remaining notes are on the crystal's structure and ground state.", "The crystal's relaxation began in space group P-1 with 16 atoms in the primitive cell, and ended within 0.03 Å of the higher symmetry of space group C2/m.", "Learned potentials relaxed some other structures of this formula and put them higher, and DFT didn't calculate them, so one may still be lower."]}, "run_times": {"this_property": ["Drawing of randomly displaced supercells: 2 s on 4 vCPUs (AMD EPYC).", "r²SCAN single point, 90 runs: from 7 s (48 atoms, 2×2×2 k-mesh) to 36 s (80 atoms, 18 k-points) on 16 vCPUs, summing to 24 min.", "r²SCAN DFPT permittivity and Born charges with their ground state (16 atoms, 72 k-points, further k-points of its own for the field's response): 29 s on 16 vCPUs (AMD EPYC).", "phono3py and FourPhonon, phonon Boltzmann transport with three-phonon scattering and randomly sampled four-phonon processes, after a fit of force constants to given forces (16 atoms, 450 three-phonon q-points): 3.9 min on 16 vCPUs (Intel Xeon).", "Together these used 7.5 vCPU-hours."]}}